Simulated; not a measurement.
{"formula": "Y5Ru2", "space_group": "C2/c", "property": "electron–phonon coupling and superconductivity", "method": {"name": "Harmonic phonons and their coupling to the electrons by linear response in r²SCAN, without spin–orbit coupling, and then the isotropic Eliashberg equations, with an assumed μ* of 0.13, the conventional value (arXiv:cond-mat/9604124), which we take at the phonons' root mean square energy", "program": "dft", "known_error": "In our tests on 39 superconductors it gave 0.3 to 5.5 times the measured transition temperature, and typically 1.3 times, on 20 its λ was typically 1.5 times the value inferred from experiment, and a few metals that hardly superconduct, or don't, got transitions of up to 12 K."}, "notes": ["The mesh of phonons stands for a supercell 12 Å wide. The electrons' smearing of 0.4 eV, with which the phonons were calculated, can hide a weak charge-density wave. For the sums over the Fermi surface, the phonons and their coupling were interpolated onto a much denser mesh.", "With an eighth of the points on the mesh for the Fermi surface, λ comes out within 1%, and the transition within 0.1 K. The full mesh's density of states is within 3% of the converged one. The phonons' own mesh wasn't refined. At q = (0.5, 0.5, 0), q = (0.5, 0.5, −0.5), q = (1, 0, 0) and q = (1, 0, −0.5) in the reciprocal axes of the cell that is given, where a distortion would double the primitive cell, the phonons are merely interpolated, so an instability there could be missed.", "Our own script gets the gap at 0 K, which is Δ and not 2Δ, from the isotropic transition by Mitrović's fit, the coherence length from that gap, and the penetration depth from λ and the plasma energy, as means over directions for a crystal without defects."], "caution": "Some of these results are doubtful; see the notes after them.", "values": {"electron_phonon_coupling_lambda": 0.5, "lambda_by_the_element_that_moves": {"Y": 0.34, "Ru": 0.16}, "three_lowest_branches_share_of_lambda_percent": 16, "most_strongly_coupled_share_of_the_zone_that_gives_half_of_lambda_percent": 42, "superconducting_temperature_K": 0.79, "superconducting_temperature_at_other_mu_star_K": {"0.10": 1.4, "0.16": 0.4}, "superconducting_temperature_anisotropic_K": 0.83, "superconducting_temperature_by_mcmillans_formula_K": 0.9, "superconducting_temperature_by_allen_and_dynes_formula_K": 0.92, "superconducting_gap_meV": 0.12, "london_penetration_depth_nm": 130, "coherence_length_nm": 250, "sommerfeld_coefficient_with_phonon_enhancement_mJ_per_K2_per_mol_of_formula_units": 19, "states_of_both_spins_at_fermi_level_per_eV_per_atom": 0.75, "plasma_energy_eV": 1.8, "root_mean_square_fermi_speed_1e6_m_per_s": 0.21, "coupling_weighted_logarithmic_mean_phonon_energy_meV": 11, "coupling_weighted_root_mean_square_phonon_energy_meV": 13, "lambda_times_mean_square_phonon_energy_meV2": 80, "phonon_energy_below_which_half_of_lambda_lies_meV": 11, "highest_phonon_energy_meV": 24}, "structure": {"cell": {"a": 15.847, "b": 6.387, "c": 7.271, "beta": 97.19}, "sites": [["Y", "4e", 0, 0.0766, 0.25], ["Y", "8f", 0.0935, 0.3905, 0.9114], ["Y", "8f", 0.2156, 0.0759, 0.3154], ["Ru", "8f", 0.1113, 0.2164, 0.5767]], "relaxed_in": "r²SCAN", "starting_structure": "a calculated one from the Materials Project"}, "ground_state": {"method": "r²SCAN", "program": "dft", "energy_above_hull_meV_per_atom": 0, "magnetic_order": "none"}, "notes_on_the_results": {"notes": ["The anisotropic transition temperature is from equations that let the gap vary over the Fermi surface, and follow the density of states away from the Fermi level. At a quarter of that temperature, the middle 90% of the states at the Fermi level have gaps of 0.088 to 0.151 meV, a spread of 53% of their mean. With a transition under 1 K, that spread is unsure, and isn't among the values."]}, "run_times": {"this_property": ["r²SCAN single point (14 atoms, 30 k-points): 12 s on 4 vCPUs (Intel Xeon).", "r²SCAN single point (14 atoms, 240 k-points): 28 s on 16 vCPUs (Intel Xeon).", "r²SCAN relaxation (14 atoms, 100 k-points, 2 steps): 8 s on 16 vCPUs (AMD EPYC).", "r²SCAN DFPT electron–phonon coupling with its ground state, Boltzmann resistivity and Eliashberg equations (14 atoms, 162 k-points, 6-point q-mesh, 3,072-point fine k- and q-mesh): 62 min on 60 vCPUs (Intel Xeon).", "Together these used 62 vCPU-hours."]}}